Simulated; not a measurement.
{"fragment": "cyclo[C(CH3)(CHC(CH3)(O))OSi]", "formula": "SiC5H7O2", "face": "Rh(100)", "about": "Part of a network of reactions for the thermal atomic layer deposition of Rh on itself. The slab was cut from the crystal at rev-vdW-DF2's lattice (a = 3.811 Å), and is 7.6 Å thick, with its lowest 60% of atoms held. In rev-vdW-DF2 its surface energy is 14% above that of the lowest face that was tried, (111). In rev-vdW-DF2's tests of this slab with Cl, CO and an adatom, a finer k-mesh than the energies' moved an energy of adsorption by up to 0.01 eV (0.6%), a wider cell (where the site was the same) by 0.007 eV (0.4%), and more held layers by 0.02 eV (1.1%), where the percentages are of those energies' mean size.", "method": "Plane-wave PAW DFT. rev-vdW-DF2 made the structures and vibrations, from starts that learned potentials proposed, and r²SCAN+rVV10, optB88-vdW and RPBE are single points on those structures. optB88-vdW is close kin to rev-vdW-DF2, so their agreement shows little, and RPBE has no dispersion, so it binds large fragments too weakly. A star marks what is adsorbed. Each fragment is alone in its cell on a clean face, where a film that grows is crowded and rough. Energies are electronic, with no zero-point energy unless they say so. The slab is Rh80, with its lowest 48 atoms held, in a cell of 1.16 nm² by 25 Å, with a dipole correction. Its k-mesh is 2×2 shifted for structures and 3×3 for energies, which are extrapolated from a Gaussian smearing of 0.2 eV. Each energy had a search for lower electronic states. rev-vdW-DF2's also tested for a magnet, and the other methods have spin only where it found one. Free molecules and solids were relaxed in rev-vdW-DF2 too, in cells and meshes of their own, and each method has one cutoff for them and the slab. Atoms count as bonded within 1.22 times the sum of their covalent radii plus 0.1 Å, and hollows of different stacking aren't told apart. Wavenumbers are with the slab held still, so by the reduced mass the stretch of a bond to one of its atoms is too low, by up to about half where that atom is much the lighter.", "search": "The learned potential PET-MAD relaxed 112 starts, which were made by docking it at random sites. It then tried 96 changes to the lowest. Another learned potential relaxed 144 more starts. DFT relaxed 3 of the proposed structures.", "known_errors": ["Against 9 binding energies of H, O and small molecules on Ru, Rh and Ir, derived from measurements, the mean absolute error was 0.33 eV (29% of the mean size) in rev-vdW-DF2, 0.49 (43%) in r²SCAN+rVV10, 0.33 (29%) in optB88-vdW and 0.29 (25%) in RPBE. In rev-vdW-DF2, all of them were too strong. RPBE's error is mostly that of NH₃ and two alkanes, which it binds too weakly or not at all. In rev-vdW-DF2, 7 differences between them of over 0.2 eV (0.61 on average) were 25% off, and 100% had the right sign. So rev-vdW-DF2 missed our pass mark (0.2 eV and 25%, with differences under 50% off and 85% right in sign). Trends between faces are barely tested. No measured case had a halogen, a precursor or a large ligand, or was on Mo or a compound.", "A random 75 early fragments were searched again, about three times as hard and from another seed. In rev-vdW-DF2 that found a state over 0.1 eV lower (3% of a mean formation energy) in 6 of them, by at most 0.8 eV. The larger ones among them had had about 50 to 65 starts on PET-MAD, where later ones have 112."], "first_starts_that_became_something_else_on_PET-MAD": {"SiOC(CH3)(CHC(CH3)(O))*": 20, "SiC(CH3)(CHC(CH3)(O))(O)*": 14, "acac* + Si*": 7, "cyclo[C(CH3)CHC(CH3)OSiO]*": 1, "others": 4}, "formation_energy_eV": {"reaction": "5 CH4(g) + 2 H2O(g) + SiH4(g) → cyclo[C(CH3)(CHC(CH3)(O))OSi]* + 10.5 H2(g)", "rev-vdW-DF2": 1.13, "r²SCAN+rVV10": 1.24, "optB88-vdW": 1.18, "RPBE": 4.06, "range": "2.93 eV, 154% of their mean size (0.11 eV without RPBE)", "signs": "agree"}, "in_rev-vdW-DF2": {"bonded": "C to 1 Rh (×2); O to 1 Rh; C to 2 Rh; Si to 4 Rh", "bonds_to_the_slab_Å": {"C5–Rh(s)": [2.19], "O6–Rh(s)": [2.02], "C7–Rh(s)": [2.36, 2.47], "C9–Rh(s)": [2.13], "Si15–Rh(s)": [2.33, 2.37, 2.37, 2.37]}, "own_bonds_Å": {"C1–C5": 1.51, "C5–O6": 1.33, "C5–C7": 1.46, "C7–C9": 1.46, "C9–C10": 1.5, "C9–O14": 1.44, "C9–Si15": 2.4, "O14–Si15": 1.69}, "bader_charge_e": 0.32, "bader_charges_e": {"C1": 0.02, "C5": 0.59, "O6": -1.01, "C7": -0.11, "C9": 0.37, "C10": 0.03, "O14": -1.27, "Si15": 1.47}, "work_function_eV": {"clean": 5.37, "with_it": 4.92}, "d_band_centre_of_the_bonded_atoms_when_clean_eV": -1.69, "largest_move_of_a_slab_atom_Å": 0.18, "wavenumbers_cm-1": "83 96 115 156 182 196 210 228 252 264 281 300 317 360 398 455 474 557 583 753 776 832 867 921 971 976 990 1056 1137 1230 1250 1334 1338 1355 1387 1396 1413 1416 2870 2897 2942 2950 3008 3024 3044", "poses_and_their_eV_above_it_on_the_structures_mesh": [["C to 1 Rh (×2); O to 1 Rh; C to 2 Rh; Si to 4 Rh", 0.0], ["C to 1 Rh (×3); O to 2 Rh; Si to 4 Rh", 0.11]], "structure_Å": "C1 0.00 0.00 2.89; H2 -0.91 -0.43 2.43; H3 -0.09 1.09 2.91; H4 0.06 -0.38 3.92; C5 1.23 -0.46 2.13; O6 1.35 -1.79 2.01; C7 2.39 0.42 2.12; H8 2.18 1.45 2.41; C9 3.79 0.05 2.28; C10 4.22 -1.27 2.86; H11 4.02 -1.26 3.95; H12 3.66 -2.11 2.43; H13 5.30 -1.41 2.71; O14 4.61 1.11 2.82; Si15 5.29 1.70 1.39; Rh(s) 1.19 0.34 0.10; Rh(s) 1.21 -2.38 0.09; Rh(s) 3.89 0.24 0.16; Rh(s) 3.89 3.06 0.03; Rh(s) 6.65 3.06 0.08; Rh(s) 6.64 0.30 0.04"}, "run_times": ["a search for a fragment's poses with the learned potential PET-MAD (95 atoms): 1,166 s on 16 vCPUs (AMD EPYC).", "relaxations with a learned potential, and not DFT (95 atoms): 36 s on one shared H100.", "rev-vdW-DF2 relaxation of a slab, 4 runs (80 to 95 atoms): 67 to 463 s each on 16 vCPUs (AMD EPYC, Intel Xeon).", "rev-vdW-DF2 single point on a slab, with a search for lower electronic states, 3 runs (80 to 95 atoms): 36 to 909 s each on 16 vCPUs (AMD EPYC, Intel Xeon).", "r²SCAN+rVV10 single point on a slab, with a search for lower electronic states, 2 runs (80 to 95 atoms): 157 to 341 s each on 16 vCPUs (AMD EPYC).", "optB88-vdW single point on a slab, with a search for lower electronic states, 2 runs (80 to 95 atoms): 129 to 236 s each on 16 vCPUs (Intel Xeon).", "RPBE single point on a slab, with a search for lower electronic states, 2 runs (80 to 95 atoms): 62 to 153 s each on 16 vCPUs (AMD EPYC, Intel Xeon).", "rev-vdW-DF2 force constants of an adsorbate by finite differences in the DFT code, 3 runs (95 atoms): 630 to 2,431 s each on 16 vCPUs (AMD EPYC, Intel Xeon)."]}